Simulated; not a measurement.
{"formula": "Al5C3N", "space_group": "P6_3mc", "property": "pair of antisites", "of": {"defect": "C and N on each other's sites", "charge": 0}, "method": {"name": "r²SCAN supercell, relaxed in a fixed cell", "program": "dft", "known_error": "It wasn't checked against measurement; in seven tests a larger cell changed it by up to 0.34 eV, and may change it by more where the two atoms aren't neighbours or leave their sites."}, "notes": ["Two nearby atoms of unlike elements, from among C and N, were exchanged in a supercell of 126 atoms that repeats every 8.7 Å, and all atoms were relaxed in the fixed cell.", "Only the neutral defect was calculated, though in a crystal with a gap a charged one may cost less.", "An element's sites are numbered in the order in which the structure lists them.", "The remaining notes are on the crystal's structure and ground state.", "A real form can lie above another if it is made at high pressure or temperature. DFT can also misrank two forms, as r²SCAN puts rutile above anatase, and hcp Co above bcc.", "The gap in r²SCAN is typically 20 to 30% too narrow, by our tests."], "caution": "The crystal's structure or ground state is in some doubt; see the notes after the results.", "values": {"energy_to_exchange_two_nearby_atoms_eV": -0.76}, "structure": {"cell": {"a": 3.289, "c": 21.682}, "sites": [["Al", "2a", 0, 0, 0], ["Al", "2a", 0, 0, 0.1883], ["Al", "2b", "1/3", "2/3", 0.0846], ["Al", "2b", "1/3", "2/3", 0.3028], ["Al", "2b", "1/3", "2/3", 0.8946], ["C", "2a", 0, 0, 0.0985], ["C", "2a", 0, 0, 0.3455], ["C", "2b", "1/3", "2/3", 0.9817], ["N", "2b", "1/3", "2/3", 0.218]], "relaxed_in": "r²SCAN", "starting_structure": "a measured one from the Crystallography Open Database"}, "ground_state": {"method": "r²SCAN", "program": "dft", "energy_above_hull_meV_per_atom": 55, "magnetic_order": "none"}, "notes_on_the_results": {"notes": ["The cheapest pair is C3–N (5.12 Å), whose exchange takes −0.76 eV. Since that is below zero, the crystal is lower with some atoms exchanged than in this order.", "The mean distance to the atoms that were nearest to each site goes from 1.93 to 1.89 Å with N on C3's site (4 Al) and from 1.96 to 2.00 Å with C on N's site (4 Al). The only distance that shortens by 0.4 Å or more, to under 3.6 Å, is Al–C, from 2.89 to 2.16 Å.", "The crystal's gap in r²SCAN is 1.15 eV, and the swap leaves no level deep in it, and no free electrons or holes.", "A learned potential (PET-OMat) gave DFT its first guesses, and found no other low minimum by pushing the atoms around this pair, leaving aside any in which it goes back. Also relaxed: C1–N (3.21 Å), 0.28 eV higher. A further pair was relaxed only with that potential, which puts C2–N (3.35 Å) higher, though it can misrank them. The relaxation kept any symmetry that the pair has, which may be all that stops its atoms from going back.", "The remaining notes are on the crystal's structure and ground state.", "Another structure of this formula, one from the Materials Project in space group P6_3/mmc, lies 9 meV per atom below the crystal."]}, "run_times": {"this_property": ["The learned potential PET-OMat, relaxations of a supercell with an antisite pair (126 atoms, 3 defect positions): 42 s on 16 vCPUs (Intel Xeon).", "r²SCAN relaxation in a fixed cell, 3 runs (126 atoms, 9 k-points): from 33 s (4 steps) to 57 s (6 steps) on 16 vCPUs (AMD EPYC), summing to 2.4 min.", "r²SCAN single point, 5 runs (126 atoms): from 40 s (12 k-points) to 56 s (9 k-points, spin-polarised) on 16 vCPUs (AMD EPYC), summing to 4.2 min.", "r²SCAN single point, 2 runs (18 atoms): 16 s (63 k-points) and 19 s (84 k-points) on 4 vCPUs (AMD EPYC).", "Together these used 2.0 vCPU-hours.", "Its runs, timed or not, include those on the perfect crystal."]}}